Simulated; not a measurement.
{"formula": "Ba5Yb8Zn4O21", "space_group": "I4/m", "property": "effective masses", "method": {"name": "r²SCAN without spin–orbit coupling or phonons, as the bare bands' conductivity masses, averaged over each edge's carriers at 300 K", "program": "The DFT code and BoltzTraP2 26.3.1"}, "notes": ["A carrier's mass is the harmonic mean over directions.", "The distance to the next band is the least at one k-point, among the states within 0.1 eV of the edge.", "Spin–orbit coupling on its heavy atoms can change the masses markedly.", "The moments are held in their order, which a real crystal may have lost at 300 K. Another order, even of nearly the same energy, can halve or double a heavy mass.", "Values are capped at 50 mₑ. A heavier mass is only rough, and the interpolation's noise can make it far too light.", "Coordinates of k are in the reciprocal axes of the conventional cell.", "The remaining notes are on the crystal's structure and ground state.", "r²SCAN binds trivalent Yb too weakly, by about 0.6 eV for each Yb atom beyond its usual error, and divalent YbCl₂ by 0.4, in our tests against measurement. It also puts Yb's filled 4f levels too high, which narrows the gap of a compound of divalent Yb or closes it.", "Beside the open 4f shell of trivalent Ce, Eu or Yb, the gap in r²SCAN usually opens at the 4f levels, and was 4 to 8 times too narrow in our tests on five oxides.", "r²SCAN can choose the wrong magnetic order, or give one to a crystal that really has none."], "caution": "Some of these results are doubtful; see the notes after them.", "structure": {"cell": {"a": 13.624, "c": 5.646}, "sites": [["Ba", "2a", 0, 0, 0], ["Ba", "8h", 0.1403, 0.4644, 0], ["Yb", "8h", 0.1678, 0.7513, 0], ["Yb", "8h", 0.3584, 0.5883, 0], ["Zn", "8h", 0.0411, 0.2497, 0], ["O", "2b", 0, 0, 0.5], ["O", "8h", 0.0383, 0.6294, 0], ["O", "16i", 0.0481, 0.8223, 0.2502], ["O", "16i", 0.1481, 0.2572, 0.2486]], "relaxed_in": "r²SCAN", "starting_structure": "a measured one from the Crystallography Open Database"}, "values": {"electron_mass_mₑ": 34, "electron_masses_by_direction_mₑ": {"in the ab plane": "over 50", "along c": 13}, "electron_density_of_states_mass_mₑ": 24, "effective_density_of_conduction_states_at_300_K_per_cm3": 3e+21, "conduction_bottom_at": "near k = (0.42, 0.42, 0.47)", "distance_to_the_next_conduction_band_of_its_spin_eV": 0.0, "hole_mass_mₑ": 2.9, "hole_masses_by_direction_mₑ": {"in the ab plane": 16, "along c": 1.1}, "hole_density_of_states_mass_mₑ": 3.6, "effective_density_of_valence_states_at_300_K_per_cm3": 1.7e+20, "valence_top_at": "zone-boundary point k = (1, 0, 0)", "distance_to_the_next_valence_band_of_its_spin_eV": 0.1}, "ground_state": {"method": "r²SCAN", "program": "dft", "energy_above_hull_meV_per_atom": 0, "magnetic_order": "antiferromagnetic", "kind_of_order_is_decided_in_this_method": false}, "notes_on_the_results": {"notes": ["Electrons, whose edge lies at a point near k = (0.42, 0.42, 0.47): 170 mₑ in the ab plane and 13.2 along c, with a harmonic mean of 34.4. Their density-of-states mass, with all bands and valleys, is 24.1 mₑ. At the edge's own wavevector, the next band of its spin lies 0.02 eV higher. Among the states within 0.1 eV of the edge, that vertical distance falls to zero.", "HSE06 puts the conduction bottom at zone-boundary point k = (0.5, 0, 0.5), so the electrons' masses may differ from these.", "The gap of these bands, 0.67 eV, is well under HSE06's, 4.23, so their edges may be other states than the real ones, or have other shapes.", "The remaining notes are on the crystal's structure and ground state.", "The magnetic order is undecided, since the lowest states are too close to rank with confidence."], "on_the_method": {"known_error": "We have no test on magnets or on bands as narrow as its electrons', whose masses depend strongly on the functional, and whose real carriers often hop as small polarons."}}, "run_times": {"this_property": ["r²SCAN single point with band energies, 10 runs (38 atoms, 81 k-points, spin-polarised): from 52 s (bands at 1 k-point) to 2.8 min (bands at 160 k-points) on 16 vCPUs (AMD EPYC), summing to 20 min.", "BoltzTraP2, band interpolation and Boltzmann transport (38 atoms, 28 bands, 518 irreducible k-points): 9 s on 4 vCPUs (AMD EPYC).", "Together these used 5.4 vCPU-hours."]}}